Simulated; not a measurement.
{"formula": "CaAg2GeS4", "space_group": "I222", "property": "Raman spectrum", "method": {"name": "harmonic modes at Γ, from force constants, Born charges and Raman tensors by perturbation theory in r²SCAN, with Placzek's formula for a powder's areas at 532 nm and 300 K, off resonance", "program": "The DFT code, with our own scripts for the modes, their symmetries and their areas", "known_error": "In our tests on 40 insulators, half of 110 measured Raman lines were met within 1.4%, and nine in ten within 7%; the line of largest area was the one that is measured strongest in 8 of 10 crystals (whose spectra we took from memory), and no efficiency was set against a measured one."}, "notes": ["Strongest means of largest area. Widths aren't calculated, and a narrow line may stand taller.", "Only a few kinds of bond are examined in naming a mode's motion, so it may also stretch others.", "Stability away from Γ wasn't calculated.", "The remaining notes are on the crystal's structure and ground state.", "r²SCAN puts Cu's and Ag's filled d levels too high, so such a compound's gap is typically 0.6 to 1.1 eV too narrow, and can close."], "caution": "Some of these results are doubtful; see the notes after them.", "values": {"lines_allowed_by_symmetry": 21, "strongest_line_cm-1": 356, "strongest_line_percent_of_area": 55, "strongest_line_efficiency_1e-9_per_cm_per_sr": 3500, "total_efficiency_1e-9_per_cm_per_sr": 6400, "lines": [{"frequency_cm-1": 52, "symmetry": "B2", "area_percent_of_strongest": 4, "kinetic_energy_and_motion": "Ag 53%, S 25%"}, {"frequency_cm-1": 53, "symmetry": "B3", "area_percent_of_strongest": 12, "kinetic_energy_and_motion": "Ag 85%"}, {"frequency_cm-1": 55, "symmetry": "B1", "area_percent_of_strongest": 3, "kinetic_energy_and_motion": "Ag 41%, Ca 25%, S 25%"}, {"frequency_cm-1": 66, "symmetry": "A", "area_percent_of_strongest": 12, "kinetic_energy_and_motion": "Ag 100%"}, {"frequency_cm-1": 75, "symmetry": "B3", "area_percent_of_strongest": "<1", "kinetic_energy_and_motion": "Ca 74%"}, {"frequency_cm-1": 76, "symmetry": "B1", "area_percent_of_strongest": "<1", "kinetic_energy_and_motion": "Ca 52%, Ge 18%, S 16%"}, {"frequency_cm-1": 93, "symmetry": "B1", "area_percent_of_strongest": 1, "kinetic_energy_and_motion": "Ag 79%"}, {"frequency_cm-1": 128, "symmetry": "B3", "area_percent_of_strongest": 2, "kinetic_energy_and_motion": "S 41%, Ag 29%, Ge 20%"}, {"frequency_cm-1": 170, "symmetry": "B1", "area_percent_of_strongest": "<1", "kinetic_energy_and_motion": "S 79%; turns GeS₄ groups"}, {"frequency_cm-1": 172, "symmetry": "B3", "area_percent_of_strongest": "<1", "kinetic_energy_and_motion": "S 60%, Ge 21%"}, {"frequency_cm-1": 178, "symmetry": "B2", "area_percent_of_strongest": "<1", "kinetic_energy_and_motion": "Ca 59%, Ge 26%, S 15%"}, {"frequency_cm-1": 183, "symmetry": "A", "area_percent_of_strongest": 5, "kinetic_energy_and_motion": "S 100%; bends GeS₄ groups"}, {"frequency_cm-1": 217, "symmetry": "B2", "area_percent_of_strongest": "<1", "kinetic_energy_and_motion": "S 65%, Ca 21%; bends GeS₄ groups"}, {"frequency_cm-1": 218, "symmetry": "A", "area_percent_of_strongest": 25, "kinetic_energy_and_motion": "S 100%; bends GeS₄ groups"}, {"frequency_cm-1": 237, "symmetry": "B2", "area_percent_of_strongest": 4, "kinetic_energy_and_motion": "S 97%; turns GeS₄ groups"}, {"frequency_cm-1": 261, "symmetry": "B3", "area_percent_of_strongest": 4, "kinetic_energy_and_motion": "S 80%; bends GeS₄ groups"}, {"frequency_cm-1": 263, "symmetry": "B1", "area_percent_of_strongest": 4, "kinetic_energy_and_motion": "S 72%, Ag 16%; stretches Ag–S"}, {"frequency_cm-1": 356, "symmetry": "A", "area_percent_of_strongest": 100, "kinetic_energy_and_motion": "S 100%; stretches Ge–S symmetrically"}, {"frequency_cm-1": 384, "symmetry": "B2", "area_percent_of_strongest": "<1", "kinetic_energy_and_motion": "S 70%, Ge 30%; stretches Ge–S antisymmetrically"}, {"frequency_cm-1": 386, "symmetry": "B1", "area_percent_of_strongest": 1, "kinetic_energy_and_motion": "S 71%, Ge 28%; stretches Ge–S antisymmetrically"}, {"frequency_cm-1": 386, "symmetry": "B3", "area_percent_of_strongest": 2, "kinetic_energy_and_motion": "S 72%, Ge 28%; stretches Ge–S antisymmetrically"}], "optical_modes_by_where_symmetry_allows_them": {"Raman": "4A", "Raman and infrared": "6B1 + 5B2 + 6B3"}, "mean_electronic_permittivity": 6.27}, "structure": {"cell": {"a": 6.842, "b": 7.147, "c": 7.164}, "sites": [["Ag", "4g", 0, 0.2914, 0], ["Ca", "2b", 0.5, 0, 0], ["Ge", "2c", 0, 0, 0.5], ["S", "8k", 0.1866, 0.1817, 0.3225]], "relaxed_in": "r²SCAN", "starting_structure": "a calculated one, made by putting other elements into a structure from the Materials Project or the Crystallography Open Database and relaxing it with the learned potential PET-OMat"}, "ground_state": {"method": "r²SCAN", "program": "dft", "energy_above_hull_meV_per_atom": 33, "magnetic_order": "none"}, "notes_on_the_results": {"notes": ["In the vibration at 356 cm⁻¹, with the largest move of an atom taken as 0.1 Å, the first-order changes of length include +0.10 Å for Ge–S (2.22 Å long), −0.04 to −0.03 Å for Ag–S (2.50 to 2.75 Å long, and changing most at 2.75) and −0.05 to +0.01 Å for Ca–S (2.90 to 3.41 Å long, and changing most at 3.41).", "With a least direct gap of only 0.91 eV in r²SCAN, the Raman strengths are rough, and in our test a gap of 1.2 eV gave ZnO the wrong strongest line. They grow fast as a gap narrows, so any error in the gap shows in them, and a laser of 2.33 eV that is near the real gap, or above it, gives other strengths, by resonance.", "Polar modes are given at their transverse frequencies, with only the Raman area that is scattered within about 15 cm⁻¹ of those. Their longitudinal and oblique waves scatter at other frequencies, up to 407 cm⁻¹, and are left out of the lines, the total and the shares."]}, "run_times": {"this_property": ["r²SCAN DFPT Γ-point phonons, permittivity and Born charges with their ground state (8 atoms, 5×5×5 k-mesh, further k-points of its own for the field's response): 30 s on 16 vCPUs (AMD EPYC).", "r²SCAN DFPT Raman tensors and χ⁽²⁾ with their ground state (8 atoms, 4×4×4 k-mesh, 8×8×8 k-mesh for the density and further k-points of its own for the field's response): 3.1 min on 16 vCPUs (AMD EPYC).", "Together these used 58 vCPU-minutes."]}}